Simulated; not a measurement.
{"material": "HfSn on AlGaN₂(000-1)", "family": "contacts to nitride semiconductors", "design": {"semiconductor": "AlGaN2", "face": "(000-1)", "contact": "HfSn"}, "name": "HfSn on AlGaN₂(000-1)", "semiconductor": "AlGaN2", "semiconductor_face": "(000-1)", "contact": "HfSn", "contact_structure": "relaxed from COD 2310242", "contact_space_group": "P2_13", "spin": "none, so any magnetic order is left out", "terminating_element": null, "segregated_element": null, "method": "Periodic cells of alternating semiconductor and contact, each with two interfaces and its own orientation of the contact, which takes the strain. The learned potential PET-MAD chose each cell's endings and arrangement. Our DFT code then relaxed all but the semiconductor's middle in r²SCAN (PAW, 480 eV). A barrier joins r²SCAN's Fermi level to the bulk's HSE06 band edges through the electrostatic potential in that middle, with spin–orbit coupling in the valence edge. It is the named face's, and the interface energy is the mean of that face's and the opposite one's. The interface energy is against the bulk semiconductor and the strained contact, whose strain energy is the learned potential's, at the chemical potentials given, and against the pure element for any added atoms. A relaxation has settled once its forces are under 0.12 eV/Å and the next step promises under 0.03 eV, or once they are under 0.35 eV/Å and two steps have gained under 0.03 eV.", "check_against_measurements": {"summary": "This method failed its comparison with measurements on such contacts. Against published electron barriers of 13 contacts on GaN and AlN, it was 1.16 eV off (root mean square), though studies of n-type and p-type layers differ by more than that among themselves. Within one study, the difference between two contacts was 1.00 eV off, which is worse than the 0.42 eV of predicting none. AlGaN₂, BN, most compounds and interface energies are unchecked. That comparison came before the search was made to favour stoichiometric faces, and a rerun of most of its cases was still worse than predicting none. The calculated gaps of GaN and AlN are 3.15 and 5.61 eV, against a measured 3.43 (Liu et al., MRS Proceedings) and 6.02 (Physical Review B 82, 075208, 2010). So these values are this method's, and aren't known to be a real contact's.", "properties": {}}, "notes": ["on this polar face the barrier is rough, as the potential's slope in the semiconductor's middle is followed in a straight line to the face", "every interface is clean and at 0 K; the search lets the outer 3 to 4 Å of each crystal mix, which for a reactive metal can take up most or all of the contact, as that may be only 11 Å thick", "the search is short and can miss the lowest arrangement, and the barriers have no image lowering or band bending", "the k-mesh is shifted to leave out the zone's centre, so states at a band's very edge aren't sampled; a negative barrier means that the Fermi level lies in the band, and its size is rough", "VASP supplied the band edges' small steps from the k-mesh to the true extrema, and the spin–orbit shift", "AlGaN₂ is an ordered crystal, which stands for the alloy with equal parts", "the search could add or remove outer atoms, so the element that meets the contact needn't be the one that usually ends this face"], "caution": "Some of these results are doubtful; see the notes after them.", "electron_barrier_eV": 1.74, "hole_barrier_eV": 2.44, "hse06_band_gap_eV": 4.18, "interface_energy_J_per_m2": -1.01, "values_are": "means over the cells", "cells_without_a_result": 0, "barrier_standard_error_eV": 0.23, "barrier_standard_error_is": "from these cells' scatter", "chemical_potentials_against_the_elements_eV": {"Al": -1.51, "Ga": -1.51, "N": -0.76, "Hf": -0.36, "Sn": -0.36}, "cells": [{"contact_face": "(111)", "contact_strains_percent": [4.3, 4.3], "area_angstrom2": 60.0, "formula": "Al36Ga28Hf21N71Sn16", "electron_barrier_eV": 1.2, "hole_barrier_eV": 2.98, "interface_energy_J_per_m2": -1.0, "rough_electron_barrier_at_the_opposite_face_eV": 0.78, "k_mesh": [4, 4, 1], "largest_force_eV_per_angstrom": 0.082, "relaxation_settled": true, "thickest_mixed_layer_angstrom": 1.2, "contact_atoms": 37, "contact_atoms_over_3.6_angstrom_from_the_semiconductors": 19, "structure_from_the_learned_potential": {"lattice_angstrom": [[6.291, 5.448, 0.0], [-7.864, 2.724, 0.0], [3.003, 1.879, 38.393]], "species": ["Sn", "Sn", "Sn", "Sn", "Hf", "Hf", "Hf", "Hf", "Hf", "N", "N", "N", "N", "N", "Hf", "N", "N", "Al", "Al", "Al", "Al", "Al", "Al", "N", "N", "Al", "N", "N", "N", "N", "N", "Al", "Ga", "Ga", "Ga", "Ga", "Ga", "N", "N", "N", "N", "N", "N", "N", "Ga", "Ga", "Al", "Al", "Al", "Al", "Al", "Al", "Al", "N", "N", "N", "N", "N", "N", "N", "Ga", "Ga", "Ga", "Ga", "Ga", "Ga", "Ga", "N", "N", "N", "N", "N", "N", "N", "Al", "Al", "Al", "Al", "Al", "Al", "Al", "N", "N", "N", "N", "N", "N", "N", "Ga", "Ga", "Ga", "Ga", "Ga", "Ga", "Ga", "N", "N", "N", "N", "N", "N", "N", "Al", "Al", "Al", "Al", "Al", "Al", "Al", "N", "N", "N", "N", "N", "N", "N", "Ga", "Ga", "Ga", "Ga", "Ga", "Ga", "Ga", "N", "N", "N", "N", "N", "N", "N", "Al", "Al", "Al", "Al", "Al", "Al", "Al", "N", "N", "N", "N", "N", "N", "N", "Hf", "Hf", "Hf", "Sn", "Hf", "N", "Sn", "Sn", "Sn", "Hf", "Hf", "Hf", "Sn", "Hf", "Sn", "Sn", "Sn", "Hf", "Hf", "Hf", "Sn", "Hf", "Sn", "Sn", "Sn", "Hf", "Hf", "Hf"], "cartesian_positions_angstrom": [[-1.652, 2.712, -15.993], [1.474, 2.004, -15.283], [-2.24, 5.9, -15.197], [2.272, 5.992, -15.211], [-6.338, 2.174, -13.968], [-0.097, 3.898, -13.537], [-1.327, 0.845, -13.525], [-3.306, 3.452, -13.51], [3.171, 3.535, -13.398], [-0.232, 5.618, -12.349], [-1.537, 2.718, -12.507], [-1.419, 8.149, -12.398], [-4.766, 2.615, -12.393], [1.493, 3.462, -12.294], [1.823, 6.034, -12.414], [-3.334, 5.205, -12.224], [3.707, 5.24, -12.197], [-1.9, 6.355, -12.287], [-1.576, 2.719, -10.54], [-4.731, 2.772, -10.506], [0.066, 0.128, -10.508], [1.548, 2.85, -10.498], [-3.277, 5.323, -10.339], [-1.664, 6.388, -10.056], [1.631, 6.281, -10.102], [3.387, 5.344, -10.299], [-6.253, 3.718, -9.949], [-3.145, 3.541, -9.868], [-1.476, 0.963, -9.849], [-0.062, 3.632, -9.878], [3.131, 3.592, -9.777], [-0.076, 5.406, -10.402], [-6.28, 3.657, -7.946], [-3.134, 3.594, -7.896], [-1.534, 0.938, -7.883], [-0.018, 3.615, -7.91], [3.128, 3.611, -7.836], [-0.007, 5.461, -7.349], [3.161, 5.46, -7.302], [-3.136, 5.427, -7.286], [-4.73, 2.709, -7.312], [0.025, -0.001, -7.296], [1.548, 2.719, -7.251], [-1.57, 2.728, -7.235], [1.588, 6.348, -7.924], [-1.602, 6.373, -7.922], [-4.723, 2.72, -5.379], [-3.139, 5.44, -5.366], [-1.571, 2.726, -5.345], [0.0, 5.451, -5.39], [0.01, -0.002, -5.373], [1.566, 2.721, -5.353], [3.151, 5.454, -5.372], [-6.289, 3.628, -4.818], [3.149, 3.633, -4.832], [-3.154, 3.627, -4.82], [-1.568, 6.352, -4.832], [-1.566, 0.903, -4.822], [-0.0, 3.642, -4.819], [1.571, 6.352, -4.838], [-6.291, 3.632, -2.846], [3.145, 3.632, -2.846], [-3.145, 3.632, -2.846], [-1.573, 6.356, -2.846], [-1.573, 0.908, -2.846], [0.0, 3.632, -2.846], [1.573, 6.356, -2.846], [-4.718, 2.724, -2.178], [-3.145, 5.448, -2.178], [-1.573, 2.724, -2.178], [0.0, 5.448, -2.178], [0.0, 0.0, -2.178], [1.573, 2.724, -2.178], [3.145, 5.448, -2.178], [-4.718, 2.724, -0.286], [-3.145, 5.448, -0.286], [-1.573, 2.724, -0.286], [0.0, 5.448, -0.286], [0.0, 0.0, -0.286], [1.573, 2.724, -0.286], [3.145, 5.448, -0.286], [-6.291, 3.632, 0.286], [3.145, 3.632, 0.286], [-3.145, 3.632, 0.286], [-1.573, 6.356, 0.286], [-1.573, 0.908, 0.286], [0.0, 3.632, 0.286], [1.573, 6.356, 0.286], [-6.291, 3.632, 2.252], [3.145, 3.632, 2.252], [-3.145, 3.632, 2.252], [-1.573, 6.356, 2.252], [-1.573, 0.908, 2.252], [0.0, 3.632, 2.252], [1.573, 6.356, 2.252], [-4.718, 2.724, 2.919], [-3.145, 5.448, 2.919], [-1.573, 2.724, 2.919], [0.0, 5.448, 2.919], [0.0, 0.0, 2.919], [1.573, 2.724, 2.919], [3.145, 5.448, 2.919], [-4.72, 2.726, 4.8], [-3.14, 5.452, 4.798], [-1.572, 2.721, 4.797], [0.002, 5.455, 4.801], [0.001, -0.0, 4.797], [1.569, 2.722, 4.801], [3.151, 5.445, 4.798], [-6.3, 3.628, 5.406], [3.145, 3.625, 5.392], [-3.143, 3.633, 5.383], [-1.572, 6.364, 5.412], [-1.568, 0.902, 5.409], [-0.008, 3.638, 5.388], [1.583, 6.356, 5.393], [-3.141, 3.634, 7.311], [3.135, 3.611, 7.327], [-0.022, 3.662, 7.32], [1.608, 6.359, 7.33], [-1.563, 0.882, 7.353], [-6.321, 3.635, 7.351], [-1.562, 6.378, 7.36], [1.53, 2.74, 8.001], [-4.715, 2.747, 7.993], [-3.135, 5.438, 8.027], [0.027, 5.482, 8.02], [-1.587, 2.709, 8.021], [3.166, 5.411, 8.043], [6.283, 5.448, 8.13], [-4.749, 2.743, 9.831], [1.433, 2.778, 9.851], [-3.162, 5.475, 9.868], [-1.533, 2.707, 9.859], [0.12, 5.539, 9.879], [3.159, 5.31, 9.907], [-1.56, 8.168, 10.043], [1.73, 6.439, 10.48], [-0.114, 3.742, 10.504], [-6.253, 3.688, 10.529], [3.083, 3.484, 10.518], [-1.547, 6.294, 10.597], [-3.123, 3.62, 10.683], [-1.622, 0.905, 10.685], [-5.026, 4.666, 12.136], [-1.448, 4.704, 12.076], [-3.132, 1.713, 12.072], [1.335, 4.986, 13.225], [-0.084, 0.401, 13.396], [1.192, 1.992, 13.288], [-3.24, 6.004, 14.16], [-5.129, 2.453, 14.25], [-1.541, 2.777, 14.333], [1.639, 2.623, 15.2], [3.189, 5.84, 15.232], [-0.558, 5.488, 15.352], [-0.122, 0.158, 16.297], [-3.384, 3.782, 16.433], [1.301, 6.926, 17.354], [3.46, 3.67, 17.314], [-0.515, 3.356, 17.364], [-2.183, 0.936, 18.332], [-1.44, 6.107, 18.314], [1.637, 1.471, 18.366], [-3.287, 3.722, 19.358], [1.392, 4.671, 19.491], [-0.352, 2.363, 20.303], [0.293, 7.347, 20.312], [4.274, 4.208, 20.231], [-5.21, 4.627, 21.425], [-3.123, 1.508, 21.344], [-1.588, 4.981, 21.421]]}, "structure_relaxed_in_r2scan": {"lattice_angstrom": [[6.291, 5.448, 0.0], [-7.864, 2.724, 0.0], [2.906, 1.802, 38.504]], "species": ["Sn", "Sn", "Sn", "Sn", "Hf", "Hf", "Hf", "Hf", "Hf", "N", "N", "N", "N", "N", "Hf", "N", "N", "Al", "Al", "Al", "Al", "Al", "Al", "N", "N", "Al", "N", "N", "N", "N", "N", "Al", "Ga", "Ga", "Ga", "Ga", "Ga", "N", "N", "N", "N", "N", "N", "N", "Ga", "Ga", "Al", "Al", "Al", "Al", "Al", "Al", "Al", "N", "N", "N", "N", "N", "N", "N", "Ga", "Ga", "Ga", "Ga", "Ga", "Ga", "Ga", "N", "N", "N", "N", "N", "N", "N", "Al", "Al", "Al", "Al", "Al", "Al", "Al", "N", "N", "N", "N", "N", "N", "N", "Ga", "Ga", "Ga", "Ga", "Ga", "Ga", "Ga", "N", "N", "N", "N", "N", "N", "N", "Al", "Al", "Al", "Al", "Al", "Al", "Al", "N", "N", "N", "N", "N", "N", "N", "Ga", "Ga", "Ga", "Ga", "Ga", "Ga", "Ga", "N", "N", "N", "N", "N", "N", "N", "Al", "Al", "Al", "Al", "Al", "Al", "Al", "N", "N", "N", "N", "N", "N", "N", "Hf", "Hf", "Hf", "Sn", "Hf", "N", "Sn", "Sn", "Sn", "Hf", "Hf", "Hf", "Sn", "Hf", "Sn", "Sn", "Sn", "Hf", "Hf", "Hf", "Sn", "Hf", "Sn", "Sn", "Sn", "Hf", "Hf", "Hf"], "cartesian_positions_angstrom": [[-1.562, 2.806, -16.01], [1.551, 2.065, -15.369], [-2.294, 6.095, -15.277], [2.226, 6.086, -15.234], [-6.298, 2.341, -14.006], [-0.047, 3.8, -13.522], [-1.34, 0.815, -13.606], [-3.266, 3.495, -13.54], [3.166, 3.569, -13.389], [-0.233, 5.531, -12.319], [-1.569, 2.704, -12.521], [-1.444, 8.096, -12.431], [-4.776, 2.692, -12.399], [1.505, 3.386, -12.278], [1.78, 6.098, -12.513], [-3.315, 5.228, -12.236], [3.643, 5.289, -12.229], [-1.866, 6.279, -12.612], [-1.585, 2.712, -10.577], [-4.739, 2.803, -10.535], [0.046, 0.062, -10.557], [1.547, 2.832, -10.511], [-3.229, 5.369, -10.384], [-1.632, 6.382, -9.931], [1.608, 6.32, -10.063], [3.344, 5.353, -10.377], [-6.282, 3.703, -9.939], [-3.143, 3.571, -9.872], [-1.492, 0.944, -9.87], [-0.063, 3.627, -9.871], [3.138, 3.599, -9.786], [-0.087, 5.407, -10.436], [-6.293, 3.652, -7.968], [-3.137, 3.604, -7.926], [-1.539, 0.931, -7.926], [-0.023, 3.62, -7.931], [3.134, 3.615, -7.867], [0.004, 5.46, -7.317], [3.152, 5.465, -7.293], [-3.136, 5.43, -7.263], [-4.732, 2.712, -7.303], [0.016, 0.004, -7.273], [1.55, 2.72, -7.25], [-1.576, 2.724, -7.237], [1.584, 6.353, -7.987], [-1.592, 6.373, -7.942], [-4.724, 2.72, -5.394], [-3.141, 5.442, -5.373], [-1.574, 2.724, -5.361], [0.004, 5.452, -5.4], [0.005, -0.0, -5.38], [1.565, 2.721, -5.368], [3.146, 5.456, -5.387], [-6.289, 3.63, -4.805], [3.146, 3.636, -4.814], [-3.153, 3.627, -4.805], [-1.568, 6.354, -4.812], [-1.57, 0.905, -4.805], [-0.002, 3.64, -4.805], [1.572, 6.356, -4.815], [-6.291, 3.632, -2.846], [3.145, 3.632, -2.846], [-3.145, 3.632, -2.846], [-1.573, 6.356, -2.846], [-1.573, 0.908, -2.846], [0.0, 3.632, -2.846], [1.573, 6.356, -2.846], [-4.718, 2.724, -2.178], [-3.145, 5.448, -2.178], [-1.573, 2.724, -2.178], [0.0, 5.448, -2.178], [0.0, 0.0, -2.178], [1.573, 2.724, -2.178], [3.145, 5.448, -2.178], [-4.718, 2.724, -0.286], [-3.145, 5.448, -0.286], [-1.573, 2.724, -0.286], [0.0, 5.448, -0.286], [0.0, 0.0, -0.286], [1.573, 2.724, -0.286], [3.145, 5.448, -0.286], [-6.291, 3.632, 0.286], [3.145, 3.632, 0.286], [-3.145, 3.632, 0.286], [-1.573, 6.356, 0.286], [-1.573, 0.908, 0.286], [0.0, 3.632, 0.286], [1.573, 6.356, 0.286], [-6.291, 3.632, 2.252], [3.145, 3.632, 2.252], [-3.145, 3.632, 2.252], [-1.573, 6.356, 2.252], [-1.573, 0.908, 2.252], [0.0, 3.632, 2.252], [1.573, 6.356, 2.252], [-4.718, 2.724, 2.919], [-3.145, 5.448, 2.919], [-1.573, 2.724, 2.919], [0.0, 5.448, 2.919], [0.0, 0.0, 2.919], [1.573, 2.724, 2.919], [3.145, 5.448, 2.919], [-4.721, 2.724, 4.817], [-3.14, 5.451, 4.813], [-1.572, 2.721, 4.81], [0.001, 5.454, 4.816], [-0.0, 0.0, 4.811], [1.567, 2.723, 4.818], [3.15, 5.444, 4.814], [-6.3, 3.63, 5.39], [3.146, 3.625, 5.381], [-3.142, 3.634, 5.37], [-1.57, 6.364, 5.398], [-1.568, 0.904, 5.395], [-0.01, 3.64, 5.38], [1.583, 6.354, 5.383], [-3.138, 3.633, 7.321], [3.142, 3.607, 7.343], [-0.028, 3.66, 7.342], [1.608, 6.355, 7.348], [-1.561, 0.884, 7.364], [-6.321, 3.634, 7.362], [-1.559, 6.379, 7.373], [1.533, 2.739, 7.966], [-4.714, 2.745, 7.956], [-3.128, 5.436, 7.999], [0.025, 5.48, 8.004], [-1.59, 2.706, 8.005], [3.169, 5.41, 8.015], [6.284, 5.449, 8.101], [-4.735, 2.738, 9.824], [1.44, 2.78, 9.849], [-3.154, 5.468, 9.878], [-1.553, 2.713, 9.888], [0.114, 5.527, 9.905], [3.163, 5.309, 9.917], [-1.558, 8.172, 10.05], [1.724, 6.428, 10.416], [-0.104, 3.726, 10.452], [-6.246, 3.69, 10.462], [3.089, 3.486, 10.457], [-1.547, 6.306, 10.567], [-3.146, 3.628, 10.602], [-1.624, 0.903, 10.651], [-5.004, 4.592, 12.116], [-1.469, 4.744, 12.139], [-3.156, 1.7, 12.113], [1.349, 4.956, 13.216], [-0.168, 0.263, 13.414], [1.249, 1.701, 13.324], [-3.362, 5.969, 14.149], [-5.141, 2.427, 14.275], [-1.55, 2.806, 14.331], [1.584, 2.581, 15.144], [3.193, 5.866, 15.234], [-0.638, 5.577, 15.267], [-0.178, 0.191, 16.313], [-3.412, 3.8, 16.464], [1.256, 6.887, 17.379], [3.356, 3.704, 17.362], [-0.492, 3.444, 17.361], [-2.224, 0.987, 18.338], [-1.494, 6.151, 18.308], [1.568, 1.504, 18.38], [-3.307, 3.758, 19.371], [1.377, 4.682, 19.606], [-0.428, 2.397, 20.312], [0.245, 7.379, 20.297], [4.278, 4.287, 20.266], [-5.24, 4.687, 21.42], [-3.244, 1.547, 21.367], [-1.552, 5.016, 21.462]]}}, {"contact_face": "(201)", "contact_strains_percent": [-0.3, -3.5], "area_angstrom2": 68.5, "formula": "Al40Ga32Hf20N80Sn17", "electron_barrier_eV": 1.76, "hole_barrier_eV": 2.43, "interface_energy_J_per_m2": -1.14, "rough_electron_barrier_at_the_opposite_face_eV": 1.5, "k_mesh": [6, 2, 1], "largest_force_eV_per_angstrom": 0.113, "relaxation_settled": true, "thickest_mixed_layer_angstrom": 0.0, "contact_atoms": 37, "contact_atoms_over_3.6_angstrom_from_the_semiconductors": 20, "structure_from_the_learned_potential": {"lattice_angstrom": [[4.718, 2.724, 0.0], [-6.291, 10.896, 0.0], [-1.577, -1.881, 36.044]], "species": ["Sn", "Sn", "Sn", "Sn", "Hf", "Hf", "Hf", "Hf", "Hf", "Hf", "N", "Hf", "N", "N", "N", "N", "N", "N", "N", "Al", "Al", "Al", "Al", "Al", "Al", "Al", "N", "Al", "N", "N", "N", "N", "N", "N", "N", "Ga", "Ga", "Ga", "Ga", "Ga", "Ga", "Ga", "Ga", "N", "N", "N", "N", "N", "N", "N", "N", "Al", "Al", "Al", "Al", "Al", "Al", "Al", "Al", "N", "N", "N", "N", "N", "N", "N", "N", "Ga", "Ga", "Ga", "Ga", "Ga", "Ga", "Ga", "Ga", "N", "N", "N", "N", "N", "N", "N", "N", "Al", "Al", "Al", "Al", "Al", "Al", "Al", "Al", "N", "N", "N", "N", "N", "N", "N", "N", "Ga", "Ga", "Ga", "Ga", "Ga", "Ga", "Ga", "Ga", "N", "N", "N", "N", "N", "N", "N", "N", "Al", "Al", "Al", "Al", "Al", "Al", "Al", "Al", "N", "N", "N", "N", "N", "N", "N", "N", "Ga", "Ga", "Ga", "Ga", "Ga", "Ga", "Ga", "Ga", "N", "N", "N", "N", "N", "N", "N", "N", "Al", "Al", "Al", "Al", "Al", "Al", "Al", "Al", "N", "N", "N", "N", "N", "N", "N", "N", "Sn", "Hf", "Sn", "Sn", "Hf", "Hf", "Sn", "Hf", "Hf", "Hf", "Hf", "Sn", "Sn", "Sn", "Hf", "Sn", "Sn", "Hf", "Hf", "Sn", "Sn", "Hf", "Hf", "Sn", "Sn", "Hf"], "cartesian_positions_angstrom": [[-1.892, 4.86, -15.706], [1.468, 4.543, -15.707], [-0.346, 11.304, -15.837], [-4.333, 11.927, -15.03], [-0.049, 9.078, -13.549], [1.608, 6.32, -13.292], [-3.255, 9.185, -13.34], [-1.617, 6.374, -13.204], [3.242, 3.575, -13.324], [0.102, 3.537, -13.319], [1.465, 8.192, -12.386], [-1.678, 11.808, -13.203], [-1.586, 8.257, -12.403], [-4.713, 8.103, -12.393], [-0.004, 5.431, -12.378], [3.188, 5.438, -12.353], [1.652, 2.833, -12.358], [-3.098, 10.812, -12.267], [-0.022, -0.054, -12.336], [1.541, 8.175, -10.448], [-1.585, 8.202, -10.461], [0.007, 5.432, -10.442], [-4.724, 8.16, -10.449], [3.162, 5.434, -10.428], [1.602, 2.711, -10.489], [-3.156, 10.896, -10.427], [-1.563, 11.798, -9.892], [0.021, 0.002, -10.469], [-1.581, 6.359, -9.961], [0.01, 3.628, -9.911], [1.574, 6.357, -9.929], [-0.014, 9.074, -9.901], [-3.158, 9.063, -9.892], [3.16, 3.631, -9.89], [1.574, 0.914, -9.895], [-1.575, 6.359, -7.936], [-0.006, 9.082, -7.917], [1.578, 6.354, -7.924], [0.01, 3.625, -7.925], [-3.152, 9.077, -7.914], [3.151, 3.625, -7.921], [1.571, 0.911, -7.925], [-1.57, 11.806, -7.916], [-4.72, 8.167, -7.271], [-0.002, 5.45, -7.298], [0.004, 0.0, -7.271], [-3.144, 5.449, -7.295], [-3.146, 10.895, -7.279], [-1.574, 8.166, -7.284], [-1.57, 2.725, -7.286], [1.576, 2.724, -7.273], [-0.0, 10.895, -5.37], [-3.145, 10.896, -5.374], [1.574, 8.171, -5.38], [-1.573, 8.169, -5.375], [3.147, 5.448, -5.378], [-0.001, 5.447, -5.382], [0.003, 0.0, -5.371], [1.575, 2.724, -5.372], [-1.573, 11.802, -4.813], [-4.717, 11.804, -4.811], [0.001, 9.076, -4.818], [-3.144, 9.078, -4.815], [1.571, 6.354, -4.822], [-1.574, 6.353, -4.819], [3.146, 3.633, -4.814], [-0.0, 3.633, -4.818], [-1.573, 11.804, -2.846], [-4.718, 11.804, -2.846], [0.0, 9.08, -2.846], [-3.145, 9.08, -2.846], [1.573, 6.356, -2.846], [-1.573, 6.356, -2.846], [3.145, 3.632, -2.846], [0.0, 3.632, -2.846], [0.0, 10.896, -2.178], [-3.145, 10.896, -2.178], [1.573, 8.172, -2.178], [-1.573, 8.172, -2.178], [3.145, 5.448, -2.178], [0.0, 5.448, -2.178], [0.0, 0.0, -2.178], [1.573, 2.724, -2.178], [0.0, 10.896, -0.286], [-3.145, 10.896, -0.286], [1.573, 8.172, -0.286], [-1.573, 8.172, -0.286], [3.145, 5.448, -0.286], [0.0, 5.448, -0.286], [0.0, 0.0, -0.286], [1.573, 2.724, -0.286], [-1.573, 11.804, 0.286], [-4.718, 11.804, 0.286], [0.0, 9.08, 0.286], [-3.145, 9.08, 0.286], [1.573, 6.356, 0.286], [-1.573, 6.356, 0.286], [3.145, 3.632, 0.286], [0.0, 3.632, 0.286], [-1.573, 11.804, 2.252], [-4.718, 11.804, 2.252], [0.0, 9.08, 2.252], [-3.145, 9.08, 2.252], [1.573, 6.356, 2.252], [-1.573, 6.356, 2.252], [3.145, 3.632, 2.252], [0.0, 3.632, 2.252], [0.0, 10.896, 2.919], [-3.145, 10.896, 2.919], [1.573, 8.172, 2.919], [-1.573, 8.172, 2.919], [3.145, 5.448, 2.919], [0.0, 5.448, 2.919], [0.0, 0.0, 2.919], [1.573, 2.724, 2.919], [0.004, 10.896, 4.804], [-3.145, 10.894, 4.805], [1.576, 8.172, 4.809], [-1.569, 8.172, 4.805], [3.142, 5.45, 4.807], [0.004, 5.451, 4.806], [-0.001, 0.001, 4.802], [1.572, 2.724, 4.8], [-1.571, 11.804, 5.382], [-4.72, 11.805, 5.388], [0.002, 9.08, 5.393], [-3.141, 9.076, 5.397], [1.572, 6.357, 5.409], [-1.568, 6.357, 5.396], [3.14, 3.631, 5.391], [-0.0, 3.632, 5.388], [-1.573, 11.805, 7.325], [-0.002, 3.63, 7.332], [1.565, 0.912, 7.335], [3.132, 3.631, 7.339], [0.005, 9.086, 7.341], [-1.559, 6.358, 7.345], [-3.135, 9.074, 7.35], [1.571, 6.36, 7.371], [-3.146, 10.904, 7.999], [4.707, 2.722, 8.008], [-1.561, 2.718, 8.026], [1.559, 2.725, 8.039], [-0.007, 10.902, 8.024], [-3.137, 5.472, 8.029], [-1.553, 8.168, 8.042], [-0.006, 5.429, 8.049], [4.696, 2.73, 9.871], [-3.16, 10.882, 9.864], [-1.57, 2.718, 9.897], [1.543, 2.702, 9.916], [-4.699, 8.202, 9.895], [-3.118, 5.485, 9.901], [0.016, 5.422, 9.93], [-1.549, 8.185, 9.924], [1.586, 6.368, 10.373], [-3.126, 9.097, 10.423], [-4.738, 11.766, 10.455], [3.12, 3.621, 10.474], [-1.595, 11.818, 10.51], [0.022, 9.124, 10.549], [-1.524, 6.36, 10.584], [-0.013, 3.603, 10.636], [1.551, 6.732, 12.51], [-1.646, 11.84, 12.576], [2.912, 3.481, 12.665], [1.57, 0.896, 12.7], [0.012, 9.224, 12.661], [-1.39, 6.359, 12.722], [-2.983, 8.867, 12.715], [-0.146, 3.402, 12.781], [1.738, 5.055, 14.772], [4.491, 2.954, 15.074], [-3.379, 10.665, 15.208], [-0.582, 11.113, 15.148], [0.022, 7.619, 15.238], [-1.1, 4.708, 15.323], [-2.837, 7.22, 15.88], [1.656, 2.345, 15.74], [3.266, 4.721, 17.243], [-0.824, 9.291, 17.522], [1.715, 7.184, 17.627], [-2.348, 12.122, 17.729], [-3.916, 9.133, 17.862], [0.474, 4.186, 17.825], [1.005, 0.849, 18.237], [-1.168, 6.554, 18.346], [1.118, 8.765, 20.171], [2.764, 3.05, 19.714]]}, "structure_relaxed_in_r2scan": {"lattice_angstrom": [[4.718, 2.724, 0.0], [-6.291, 10.896, 0.0], [-1.582, -1.858, 36.191]], "species": ["Sn", "Sn", "Sn", "Sn", "Hf", "Hf", "Hf", "Hf", "Hf", "Hf", "N", "Hf", "N", "N", "N", "N", "N", "N", "N", "Al", "Al", "Al", "Al", "Al", "Al", "Al", "N", "Al", "N", "N", "N", "N", "N", "N", "N", "Ga", "Ga", "Ga", "Ga", "Ga", "Ga", "Ga", "Ga", "N", "N", "N", "N", "N", "N", "N", "N", "Al", "Al", "Al", "Al", "Al", "Al", "Al", "Al", "N", "N", "N", "N", "N", "N", "N", "N", "Ga", "Ga", "Ga", "Ga", "Ga", "Ga", "Ga", "Ga", "N", "N", "N", "N", "N", "N", "N", "N", "Al", "Al", "Al", "Al", "Al", "Al", "Al", "Al", "N", "N", "N", "N", "N", "N", "N", "N", "Ga", "Ga", "Ga", "Ga", "Ga", "Ga", "Ga", "Ga", "N", "N", "N", "N", "N", "N", "N", "N", "Al", "Al", "Al", "Al", "Al", "Al", "Al", "Al", "N", "N", "N", "N", "N", "N", "N", "N", "Ga", "Ga", "Ga", "Ga", "Ga", "Ga", "Ga", "Ga", "N", "N", "N", "N", "N", "N", "N", "N", "Al", "Al", "Al", "Al", "Al", "Al", "Al", "Al", "N", "N", "N", "N", "N", "N", "N", "N", "Sn", "Hf", "Sn", "Sn", "Hf", "Hf", "Sn", "Hf", "Hf", "Hf", "Hf", "Sn", "Sn", "Sn", "Hf", "Sn", "Sn", "Hf", "Hf", "Sn", "Sn", "Hf", "Hf", "Sn", "Sn", "Hf"], "cartesian_positions_angstrom": [[-1.704, 4.823, -15.779], [1.502, 4.303, -15.754], [-0.335, 11.113, -15.838], [-3.152, 12.593, -15.598], [-0.03, 9.065, -13.502], [1.592, 6.302, -13.464], [-3.226, 9.15, -13.372], [-1.596, 6.358, -13.217], [3.179, 3.58, -13.201], [0.056, 3.516, -13.32], [1.478, 8.133, -12.414], [-1.63, 11.843, -13.18], [-1.603, 8.25, -12.391], [-4.681, 8.116, -12.365], [0.015, 5.428, -12.4], [3.111, 5.492, -12.341], [1.575, 2.816, -12.31], [-3.081, 10.809, -12.329], [-0.03, -0.03, -12.287], [1.533, 8.16, -10.498], [-1.596, 8.207, -10.487], [0.006, 5.43, -10.491], [-4.725, 8.169, -10.463], [3.135, 5.448, -10.448], [1.574, 2.709, -10.475], [-3.17, 10.902, -10.486], [-1.576, 11.794, -9.886], [0.007, 0.007, -10.452], [-1.591, 6.357, -9.972], [-0.012, 3.634, -9.89], [1.554, 6.359, -9.905], [-0.014, 9.075, -9.903], [-3.162, 9.078, -9.885], [3.14, 3.641, -9.872], [1.572, 0.911, -9.872], [-1.582, 6.357, -7.969], [-0.009, 9.081, -7.94], [1.564, 6.356, -7.94], [-0.005, 3.631, -7.935], [-3.156, 9.082, -7.933], [3.14, 3.632, -7.926], [1.57, 0.909, -7.927], [-1.58, 11.801, -7.933], [-4.724, 8.167, -7.268], [-0.014, 5.455, -7.285], [-0.005, -0.002, -7.264], [-3.148, 5.452, -7.288], [-3.15, 10.894, -7.262], [-1.579, 8.164, -7.285], [-1.583, 2.73, -7.27], [1.564, 2.727, -7.263], [-0.004, 10.894, -5.378], [-3.148, 10.895, -5.375], [1.57, 8.173, -5.388], [-1.577, 8.168, -5.386], [3.14, 5.45, -5.379], [-0.008, 5.451, -5.387], [-0.003, -0.001, -5.376], [1.568, 2.725, -5.376], [-1.575, 11.803, -4.802], [-4.721, 11.805, -4.802], [-0.004, 9.077, -4.81], [-3.147, 9.077, -4.806], [1.566, 6.358, -4.81], [-1.578, 6.355, -4.808], [3.142, 3.634, -4.804], [-0.005, 3.636, -4.806], [-1.573, 11.804, -2.846], [-4.718, 11.804, -2.846], [0.0, 9.08, -2.846], [-3.145, 9.08, -2.846], [1.573, 6.356, -2.846], [-1.573, 6.356, -2.846], [3.145, 3.632, -2.846], [0.0, 3.632, -2.846], [0.0, 10.896, -2.178], [-3.145, 10.896, -2.178], [1.573, 8.172, -2.178], [-1.573, 8.172, -2.178], [3.145, 5.448, -2.178], [0.0, 5.448, -2.178], [0.0, 0.0, -2.178], [1.573, 2.724, -2.178], [0.0, 10.896, -0.286], [-3.145, 10.896, -0.286], [1.573, 8.172, -0.286], [-1.573, 8.172, -0.286], [3.145, 5.448, -0.286], [0.0, 5.448, -0.286], [0.0, 0.0, -0.286], [1.573, 2.724, -0.286], [-1.573, 11.804, 0.286], [-4.718, 11.804, 0.286], [0.0, 9.08, 0.286], [-3.145, 9.08, 0.286], [1.573, 6.356, 0.286], [-1.573, 6.356, 0.286], [3.145, 3.632, 0.286], [0.0, 3.632, 0.286], [-1.573, 11.804, 2.252], [-4.718, 11.804, 2.252], [0.0, 9.08, 2.252], [-3.145, 9.08, 2.252], [1.573, 6.356, 2.252], [-1.573, 6.356, 2.252], [3.145, 3.632, 2.252], [0.0, 3.632, 2.252], [0.0, 10.896, 2.919], [-3.145, 10.896, 2.919], [1.573, 8.172, 2.919], [-1.573, 8.172, 2.919], [3.145, 5.448, 2.919], [0.0, 5.448, 2.919], [0.0, 0.0, 2.919], [1.573, 2.724, 2.919], [0.005, 10.898, 4.813], [-3.146, 10.895, 4.817], [1.576, 8.172, 4.818], [-1.57, 8.174, 4.815], [3.142, 5.449, 4.818], [0.005, 5.451, 4.815], [-0.002, 0.003, 4.813], [1.572, 2.723, 4.811], [-1.569, 11.806, 5.372], [-4.721, 11.806, 5.382], [0.004, 9.083, 5.383], [-3.141, 9.079, 5.39], [1.573, 6.358, 5.4], [-1.566, 6.357, 5.382], [3.141, 3.631, 5.385], [0.001, 3.633, 5.376], [-1.57, 11.807, 7.329], [0.001, 3.63, 7.334], [1.564, 0.912, 7.35], [3.132, 3.628, 7.353], [0.01, 9.092, 7.347], [-1.554, 6.359, 7.344], [-3.133, 9.08, 7.364], [1.576, 6.361, 7.381], [-3.141, 10.91, 7.978], [4.708, 2.718, 7.992], [-1.556, 2.72, 8.0], [1.556, 2.726, 8.023], [-0.006, 10.906, 8.008], [-3.131, 5.474, 8.005], [-1.547, 8.168, 8.011], [-0.003, 5.43, 8.024], [4.701, 2.728, 9.885], [-3.16, 10.895, 9.872], [-1.562, 2.721, 9.897], [1.542, 2.702, 9.932], [-4.699, 8.221, 9.909], [-3.109, 5.476, 9.898], [0.024, 5.416, 9.928], [-1.548, 8.192, 9.914], [1.592, 6.366, 10.329], [-3.114, 9.106, 10.365], [-4.737, 11.763, 10.417], [3.124, 3.627, 10.425], [-1.595, 11.816, 10.513], [0.03, 9.12, 10.502], [-1.52, 6.373, 10.547], [-0.014, 3.609, 10.616], [1.613, 6.739, 12.498], [-1.657, 11.809, 12.606], [2.883, 3.532, 12.628], [1.547, 0.9, 12.729], [0.033, 9.219, 12.582], [-1.341, 6.395, 12.658], [-3.0, 8.887, 12.701], [-0.176, 3.414, 12.809], [1.688, 5.083, 14.798], [4.423, 2.914, 15.029], [-3.441, 10.632, 15.274], [-0.607, 11.017, 15.139], [-0.093, 7.657, 15.224], [-1.125, 4.654, 15.403], [-2.888, 7.13, 15.986], [1.518, 2.382, 15.609], [3.184, 4.701, 17.272], [-0.912, 9.274, 17.587], [1.642, 7.204, 17.702], [-2.389, 12.101, 17.669], [-3.976, 9.099, 17.879], [0.473, 4.117, 17.98], [0.946, 0.854, 18.042], [-1.174, 6.499, 18.412], [1.258, 8.697, 20.32], [2.781, 2.907, 19.808]]}}, {"contact_face": "(201)", "contact_strains_percent": [-0.3, -3.5], "area_angstrom2": 68.5, "formula": "Al40Ga32Hf21N80Sn19", "electron_barrier_eV": 1.67, "hole_barrier_eV": 2.51, "interface_energy_J_per_m2": -0.97, "rough_electron_barrier_at_the_opposite_face_eV": 1.07, "k_mesh": [6, 2, 1], "largest_force_eV_per_angstrom": 0.049, "relaxation_settled": true, "thickest_mixed_layer_angstrom": 0.0, "contact_atoms": 40, "contact_atoms_over_3.6_angstrom_from_the_semiconductors": 24, "structure_from_the_learned_potential": {"lattice_angstrom": [[4.718, 2.724, 0.0], [-6.291, 10.896, 0.0], [3.23, -2.479, 36.32]], "species": ["Sn", "Hf", "Hf", "Sn", "Sn", "Sn", "Sn", "Sn", "Hf", "Hf", "Hf", "Hf", "Hf", "Hf", "N", "N", "N", "N", "N", "N", "N", "N", "Al", "Al", "Al", "Al", "Al", "Al", "Al", "N", "Al", "N", "N", "N", "N", "N", "N", "N", "Ga", "Ga", "Ga", "Ga", "Ga", "Ga", "Ga", "Ga", "N", "N", "N", "N", "N", "N", "N", "N", "Al", "Al", "Al", "Al", "Al", "Al", "Al", "Al", "N", "N", "N", "N", "N", "N", "N", "N", "Ga", "Ga", "Ga", "Ga", "Ga", "Ga", "Ga", "Ga", "N", "N", "N", "N", "N", "N", "N", "N", "Al", "Al", "Al", "Al", "Al", "Al", "Al", "Al", "N", "N", "N", "N", "N", "N", "N", "N", "Ga", "Ga", "Ga", "Ga", "Ga", "Ga", "Ga", "Ga", "N", "N", "N", "N", "N", "N", "N", "N", "Al", "Al", "Al", "Al", "Al", "Al", "Al", "Al", "N", "N", "N", "N", "N", "N", "N", "N", "Ga", "Ga", "Ga", "Ga", "Ga", "Ga", "Ga", "Ga", "N", "N", "N", "N", "N", "N", "N", "N", "Al", "Al", "Al", "Al", "Al", "Al", "Al", "Al", "N", "N", "N", "N", "N", "N", "N", "N", "Sn", "Hf", "Sn", "Sn", "Hf", "Hf", "Sn", "Hf", "Hf", "Hf", "Hf", "Sn", "Sn", "Sn", "Hf", "Sn", "Sn", "Hf", "Hf", "Sn", "Sn", "Hf", "Hf", "Sn", "Sn", "Hf"], "cartesian_positions_angstrom": [[1.509, 4.522, -15.812], [-1.411, 9.931, -16.252], [-4.901, 10.119, -16.283], [-1.808, 4.736, -15.723], [-3.124, 7.594, -15.751], [-0.09, 1.976, -15.834], [-0.056, 8.99, -13.682], [-1.409, 11.748, -13.737], [3.193, 3.583, -13.399], [1.536, 6.42, -13.285], [-1.597, 6.42, -13.215], [-0.008, 3.662, -13.344], [-3.143, 9.121, -13.251], [-4.698, 11.738, -13.353], [3.147, 5.406, -12.412], [-0.011, 5.453, -12.329], [-4.691, 8.113, -12.383], [1.583, 2.724, -12.432], [-3.127, 5.441, -12.294], [4.73, 2.752, -12.37], [-1.6, 8.207, -12.278], [-3.141, 10.934, -12.35], [3.147, 5.432, -10.462], [-0.008, 10.88, -10.488], [1.563, 8.18, -10.408], [-0.002, 5.446, -10.404], [-1.565, 13.606, -10.471], [-1.569, 8.189, -10.398], [1.578, 2.717, -10.473], [1.571, 0.914, -9.923], [-3.135, 10.907, -10.452], [0.001, 3.617, -9.931], [1.582, 6.344, -9.907], [-1.569, 6.356, -9.883], [-3.159, 9.086, -9.904], [0.002, 9.084, -9.873], [3.144, 3.622, -9.93], [-1.566, 11.802, -9.913], [0.003, 3.623, -7.924], [-3.155, 9.083, -7.921], [3.147, 3.625, -7.933], [-0.001, 9.088, -7.904], [1.579, 6.352, -7.912], [-1.569, 11.801, -7.931], [-1.573, 6.359, -7.898], [1.572, 0.906, -7.931], [1.575, 2.722, -7.288], [-3.146, 10.9, -7.285], [4.718, 2.723, -7.289], [0.004, 5.44, -7.285], [-1.567, 2.716, -7.287], [-1.578, 8.177, -7.275], [-3.146, 5.443, -7.276], [-4.721, 8.177, -7.269], [-0.0, 10.898, -5.368], [-3.144, 10.898, -5.377], [1.574, 8.17, -5.37], [-1.574, 8.174, -5.37], [3.148, 5.444, -5.376], [0.002, 5.444, -5.374], [0.0, -0.001, -5.38], [1.575, 2.722, -5.378], [-1.575, 11.805, -4.815], [-4.72, 11.802, -4.818], [0.001, 9.078, -4.814], [-3.146, 9.082, -4.814], [1.574, 6.352, -4.818], [-1.571, 6.354, -4.817], [3.145, 3.629, -4.819], [0.001, 3.628, -4.818], [-1.573, 11.804, -2.846], [-4.718, 11.804, -2.846], [0.0, 9.08, -2.846], [-3.145, 9.08, -2.846], [1.573, 6.356, -2.846], [-1.573, 6.356, -2.846], [3.145, 3.632, -2.846], [0.0, 3.632, -2.846], [0.0, 10.896, -2.178], [-3.145, 10.896, -2.178], [1.573, 8.172, -2.178], [-1.573, 8.172, -2.178], [3.145, 5.448, -2.178], [0.0, 5.448, -2.178], [0.0, 0.0, -2.178], [1.573, 2.724, -2.178], [0.0, 10.896, -0.286], [-3.145, 10.896, -0.286], [1.573, 8.172, -0.286], [-1.573, 8.172, -0.286], [3.145, 5.448, -0.286], [0.0, 5.448, -0.286], [0.0, 0.0, -0.286], [1.573, 2.724, -0.286], [-1.573, 11.804, 0.286], [-4.718, 11.804, 0.286], [0.0, 9.08, 0.286], [-3.145, 9.08, 0.286], [1.573, 6.356, 0.286], [-1.573, 6.356, 0.286], [3.145, 3.632, 0.286], [0.0, 3.632, 0.286], [-1.573, 11.804, 2.252], [-4.718, 11.804, 2.252], [0.0, 9.08, 2.252], [-3.145, 9.08, 2.252], [1.573, 6.356, 2.252], [-1.573, 6.356, 2.252], [3.145, 3.632, 2.252], [0.0, 3.632, 2.252], [0.0, 10.896, 2.919], [-3.145, 10.896, 2.919], [1.573, 8.172, 2.919], [-1.573, 8.172, 2.919], [3.145, 5.448, 2.919], [0.0, 5.448, 2.919], [0.0, 0.0, 2.919], [1.573, 2.724, 2.919], [-0.002, 10.897, 4.809], [-3.142, 10.896, 4.806], [1.572, 8.175, 4.804], [-1.574, 8.172, 4.804], [3.15, 5.447, 4.803], [-0.001, 5.451, 4.805], [0.003, -0.004, 4.807], [1.576, 2.725, 4.801], [-1.574, 11.802, 5.411], [-4.716, 11.805, 5.388], [-0.004, 9.079, 5.393], [-3.147, 9.08, 5.396], [1.576, 6.357, 5.38], [-1.576, 6.359, 5.397], [3.149, 3.628, 5.392], [0.005, 3.632, 5.387], [1.574, 6.36, 7.322], [-4.714, 11.806, 7.332], [0.015, 3.636, 7.332], [-0.011, 9.074, 7.342], [3.158, 3.627, 7.34], [-3.153, 9.082, 7.344], [-1.583, 6.367, 7.35], [-1.574, 11.8, 7.373], [0.003, 5.455, 7.998], [-1.567, 2.729, 7.996], [1.56, 8.167, 8.022], [0.017, 0.011, 8.035], [1.584, 2.72, 8.035], [-4.709, 8.157, 8.034], [-3.166, 10.89, 8.047], [-1.587, 8.187, 8.049], [-1.543, 2.732, 9.852], [-0.015, 5.466, 9.865], [-3.142, 5.446, 9.892], [1.593, 2.736, 9.91], [-6.25, 10.907, 9.913], [-0.002, 10.872, 9.906], [-3.173, 10.9, 9.925], [-1.607, 8.165, 9.933], [-1.578, 11.803, 10.382], [-1.583, 6.344, 10.428], [0.017, 3.666, 10.436], [3.178, 3.645, 10.458], [1.592, 6.338, 10.493], [-0.011, 9.045, 10.561], [-3.19, 9.084, 10.599], [1.586, 0.942, 10.644], [-1.54, 11.439, 12.513], [1.658, 6.304, 12.558], [3.416, 3.765, 12.624], [0.015, 3.627, 12.657], [0.015, 8.954, 12.679], [-3.326, 9.102, 12.753], [-1.735, 6.583, 12.728], [1.719, 1.14, 12.807], [-1.816, 13.068, 14.813], [1.834, 4.256, 14.997], [-1.327, 4.699, 15.116], [0.582, 6.996, 15.133], [-0.184, 10.499, 15.278], [-3.69, 10.791, 15.385], [-1.936, 8.113, 15.781], [0.009, 2.131, 15.641], [3.058, 2.679, 17.4], [0.646, 8.765, 17.559], [-1.886, 11.004, 17.766], [2.228, 5.917, 17.552], [-1.068, 6.095, 17.705], [-5.187, 11.403, 18.056], [0.435, 3.594, 18.112], [-3.777, 8.883, 17.899], [0.016, 9.934, 20.291], [3.198, 4.637, 20.102]]}, "structure_relaxed_in_r2scan": {"lattice_angstrom": [[4.718, 2.724, 0.0], [-6.291, 10.896, 0.0], [3.185, -2.578, 36.315]], "species": ["Sn", "Hf", "Hf", "Sn", "Sn", "Sn", "Sn", "Sn", "Hf", "Hf", "Hf", "Hf", "Hf", "Hf", "N", "N", "N", "N", "N", "N", "N", "N", "Al", "Al", "Al", "Al", "Al", "Al", "Al", "N", "Al", "N", "N", "N", "N", "N", "N", "N", "Ga", "Ga", "Ga", "Ga", "Ga", "Ga", "Ga", "Ga", "N", "N", "N", "N", "N", "N", "N", "N", "Al", "Al", "Al", "Al", "Al", "Al", "Al", "Al", "N", "N", "N", "N", "N", "N", "N", "N", "Ga", "Ga", "Ga", "Ga", "Ga", "Ga", "Ga", "Ga", "N", "N", "N", "N", "N", "N", "N", "N", "Al", "Al", "Al", "Al", "Al", "Al", "Al", "Al", "N", "N", "N", "N", "N", "N", "N", "N", "Ga", "Ga", "Ga", "Ga", "Ga", "Ga", "Ga", "Ga", "N", "N", "N", "N", "N", "N", "N", "N", "Al", "Al", "Al", "Al", "Al", "Al", "Al", "Al", "N", "N", "N", "N", "N", "N", "N", "N", "Ga", "Ga", "Ga", "Ga", "Ga", "Ga", "Ga", "Ga", "N", "N", "N", "N", "N", "N", "N", "N", "Al", "Al", "Al", "Al", "Al", "Al", "Al", "Al", "N", "N", "N", "N", "N", "N", "N", "N", "Sn", "Hf", "Sn", "Sn", "Hf", "Hf", "Sn", "Hf", "Hf", "Hf", "Hf", "Sn", "Sn", "Sn", "Hf", "Sn", "Sn", "Hf", "Hf", "Sn", "Sn", "Hf", "Hf", "Sn", "Sn", "Hf"], "cartesian_positions_angstrom": [[1.504, 4.504, -15.818], [-1.348, 10.002, -16.196], [-4.923, 10.176, -16.25], [-1.836, 4.809, -15.729], [-3.095, 7.71, -15.769], [-0.152, 2.025, -15.821], [-0.038, 8.976, -13.725], [-1.383, 11.715, -13.718], [3.198, 3.57, -13.429], [1.534, 6.414, -13.307], [-1.615, 6.427, -13.256], [-0.017, 3.675, -13.334], [-3.13, 9.133, -13.23], [-4.706, 11.756, -13.355], [3.141, 5.392, -12.406], [-0.03, 5.469, -12.332], [-4.666, 8.111, -12.361], [1.581, 2.746, -12.418], [-3.137, 5.433, -12.306], [4.732, 2.717, -12.387], [-1.584, 8.198, -12.282], [-3.144, 10.961, -12.34], [3.14, 5.429, -10.494], [-0.003, 10.878, -10.498], [1.556, 8.184, -10.438], [-0.011, 5.453, -10.438], [-1.565, 13.598, -10.499], [-1.566, 8.19, -10.422], [1.577, 2.719, -10.5], [1.568, 0.913, -9.919], [-3.131, 10.911, -10.465], [-0.004, 3.622, -9.93], [1.577, 6.347, -9.904], [-1.576, 6.359, -9.877], [-3.154, 9.09, -9.893], [0.002, 9.083, -9.861], [3.147, 3.619, -9.925], [-1.561, 11.802, -9.9], [0.0, 3.624, -7.947], [-3.153, 9.084, -7.932], [3.148, 3.624, -7.952], [-0.0, 9.085, -7.912], [1.577, 6.351, -7.932], [-1.567, 11.803, -7.94], [-1.575, 6.357, -7.915], [1.57, 0.908, -7.948], [1.573, 2.724, -7.286], [-3.147, 10.902, -7.279], [4.719, 2.725, -7.282], [0.002, 5.439, -7.281], [-1.569, 2.716, -7.285], [-1.578, 8.174, -7.267], [-3.146, 5.44, -7.267], [-4.719, 8.176, -7.263], [-0.001, 10.899, -5.373], [-3.146, 10.898, -5.382], [1.572, 8.168, -5.374], [-1.575, 8.173, -5.374], [3.147, 5.443, -5.384], [0.001, 5.443, -5.381], [0.0, 0.0, -5.384], [1.573, 2.723, -5.386], [-1.575, 11.806, -4.808], [-4.719, 11.805, -4.812], [0.0, 9.08, -4.807], [-3.146, 9.083, -4.806], [1.574, 6.351, -4.811], [-1.571, 6.354, -4.81], [3.145, 3.63, -4.812], [-0.0, 3.629, -4.812], [-1.573, 11.804, -2.846], [-4.718, 11.804, -2.846], [0.0, 9.08, -2.846], [-3.145, 9.08, -2.846], [1.573, 6.356, -2.846], [-1.573, 6.356, -2.846], [3.145, 3.632, -2.846], [0.0, 3.632, -2.846], [0.0, 10.896, -2.178], [-3.145, 10.896, -2.178], [1.573, 8.172, -2.178], [-1.573, 8.172, -2.178], [3.145, 5.448, -2.178], [0.0, 5.448, -2.178], [0.0, 0.0, -2.178], [1.573, 2.724, -2.178], [0.0, 10.896, -0.286], [-3.145, 10.896, -0.286], [1.573, 8.172, -0.286], [-1.573, 8.172, -0.286], [3.145, 5.448, -0.286], [0.0, 5.448, -0.286], [0.0, 0.0, -0.286], [1.573, 2.724, -0.286], [-1.573, 11.804, 0.286], [-4.718, 11.804, 0.286], [0.0, 9.08, 0.286], [-3.145, 9.08, 0.286], [1.573, 6.356, 0.286], [-1.573, 6.356, 0.286], [3.145, 3.632, 0.286], [0.0, 3.632, 0.286], [-1.573, 11.804, 2.252], [-4.718, 11.804, 2.252], [0.0, 9.08, 2.252], [-3.145, 9.08, 2.252], [1.573, 6.356, 2.252], [-1.573, 6.356, 2.252], [3.145, 3.632, 2.252], [0.0, 3.632, 2.252], [0.0, 10.896, 2.919], [-3.145, 10.896, 2.919], [1.573, 8.172, 2.919], [-1.573, 8.172, 2.919], [3.145, 5.448, 2.919], [0.0, 5.448, 2.919], [0.0, 0.0, 2.919], [1.573, 2.724, 2.919], [-0.003, 10.897, 4.817], [-3.142, 10.898, 4.815], [1.574, 8.175, 4.813], [-1.575, 8.172, 4.813], [3.15, 5.448, 4.813], [-0.0, 5.45, 4.816], [0.001, -0.002, 4.818], [1.577, 2.726, 4.812], [-1.573, 11.804, 5.403], [-4.715, 11.806, 5.379], [-0.003, 9.079, 5.381], [-3.148, 9.082, 5.383], [1.577, 6.358, 5.372], [-1.574, 6.36, 5.389], [3.148, 3.633, 5.388], [0.006, 3.632, 5.383], [1.58, 6.359, 7.329], [-4.71, 11.809, 7.335], [0.016, 3.636, 7.348], [-0.008, 9.076, 7.342], [3.156, 3.633, 7.354], [-3.151, 9.083, 7.344], [-1.578, 6.365, 7.362], [-1.574, 11.802, 7.385], [0.012, 5.458, 7.981], [-1.565, 2.732, 7.993], [1.56, 8.166, 7.996], [0.02, 0.017, 8.009], [1.586, 2.718, 8.02], [-4.706, 8.158, 8.011], [-3.165, 10.888, 8.026], [-1.583, 8.189, 8.018], [-1.538, 2.738, 9.88], [-0.003, 5.468, 9.877], [-3.136, 5.44, 9.89], [1.593, 2.737, 9.922], [-6.256, 10.912, 9.908], [-0.005, 10.88, 9.905], [-3.17, 10.899, 9.931], [-1.604, 8.158, 9.922], [-1.577, 11.812, 10.33], [-1.582, 6.344, 10.367], [0.026, 3.673, 10.412], [3.178, 3.643, 10.429], [1.596, 6.347, 10.49], [-0.012, 9.052, 10.517], [-3.177, 9.073, 10.565], [1.587, 0.935, 10.617], [-1.577, 11.449, 12.492], [1.698, 6.356, 12.585], [3.415, 3.771, 12.615], [0.07, 3.629, 12.678], [0.012, 8.952, 12.604], [-3.355, 9.067, 12.705], [-1.689, 6.548, 12.728], [1.751, 1.099, 12.796], [-1.822, 13.081, 14.817], [1.854, 4.291, 15.0], [-1.317, 4.68, 15.169], [0.539, 7.032, 15.107], [-0.252, 10.506, 15.244], [-3.681, 10.811, 15.402], [-1.972, 8.132, 15.821], [0.064, 2.115, 15.616], [3.012, 2.616, 17.39], [0.572, 8.73, 17.567], [-1.914, 10.92, 17.822], [2.188, 5.934, 17.556], [-1.153, 6.094, 17.718], [-5.275, 11.357, 18.074], [0.422, 3.577, 18.09], [-3.828, 8.827, 17.896], [-0.036, 9.853, 20.311], [3.147, 4.57, 20.083]]}}, {"contact_face": "(111)", "contact_strains_percent": [4.3, 4.3], "area_angstrom2": 60.0, "formula": "Al34Ga28Hf21N72Sn16", "electron_barrier_eV": 2.34, "hole_barrier_eV": 1.84, "interface_energy_J_per_m2": -0.93, "rough_electron_barrier_at_the_opposite_face_eV": 1.71, "k_mesh": [4, 4, 1], "largest_force_eV_per_angstrom": 0.101, "relaxation_settled": true, "thickest_mixed_layer_angstrom": 2.4, "contact_atoms": 37, "contact_atoms_over_3.6_angstrom_from_the_semiconductors": 16, "structure_from_the_learned_potential": {"lattice_angstrom": [[-7.864, -2.724, 0.0], [-1.573, -8.172, 0.0], [-0.758, 2.242, 38.507]], "species": ["Sn", "Hf", "N", "Sn", "Sn", "Sn", "N", "Hf", "Hf", "Hf", "Hf", "N", "N", "N", "N", "N", "N", "Hf", "Al", "Al", "Al", "Al", "Al", "Al", "N", "N", "N", "N", "N", "N", "N", "Al", "Ga", "Ga", "Ga", "Ga", "Ga", "N", "N", "N", "Ga", "Ga", "N", "N", "N", "N", "Al", "Al", "Al", "Al", "Al", "Al", "Al", "N", "N", "N", "N", "N", "N", "N", "Ga", "Ga", "Ga", "Ga", "Ga", "Ga", "Ga", "N", "N", "N", "N", "N", "N", "N", "Al", "Al", "Al", "Al", "Al", "Al", "Al", "N", "N", "N", "N", "N", "N", "N", "Ga", "Ga", "Ga", "Ga", "Ga", "Ga", "Ga", "N", "N", "N", "N", "N", "N", "N", "Al", "Al", "Al", "Al", "Al", "Al", "Al", "N", "N", "N", "N", "N", "N", "N", "Ga", "Ga", "Ga", "Ga", "Ga", "Ga", "Ga", "N", "N", "N", "N", "N", "N", "N", "Al", "Al", "Al", "Al", "Al", "Al", "N", "N", "N", "N", "N", "N", "N", "Hf", "Hf", "Hf", "Hf", "N", "Sn", "Sn", "Sn", "Sn", "Hf", "Hf", "Hf", "Sn", "Hf", "Sn", "Sn", "Sn", "Hf", "Hf", "Hf", "Sn", "Hf", "Sn", "Sn", "Sn", "Hf", "Hf", "Hf"], "cartesian_positions_angstrom": [[-1.49, -4.785, -16.078], [-4.146, -8.441, -15.798], [-3.32, -2.162, -15.313], [-7.864, -4.542, -15.544], [-6.962, -9.236, -15.387], [-4.852, -5.383, -15.305], [-3.824, -7.251, -14.212], [-1.68, -6.484, -13.466], [-3.146, -3.36, -13.515], [-7.843, -6.46, -13.326], [-6.284, -3.697, -13.159], [-8.025, -8.22, -12.444], [-1.531, -2.814, -12.446], [-9.401, -10.868, -12.368], [-6.237, -5.598, -12.267], [-3.125, -5.422, -12.317], [-4.677, -2.819, -12.371], [-4.527, -6.804, -12.424], [-7.868, -8.208, -10.586], [-1.574, -8.157, -10.523], [-1.554, -2.714, -10.582], [-4.712, -2.715, -10.52], [-3.084, -5.336, -10.421], [-6.32, -5.431, -10.377], [-3.186, -7.231, -9.982], [-6.289, -7.284, -9.92], [-7.857, -9.987, -9.916], [-1.515, -4.51, -9.89], [-7.888, -4.513, -9.902], [-4.719, -4.536, -9.876], [-3.13, -1.876, -9.875], [-4.72, -8.229, -9.64], [-7.843, -9.988, -7.966], [-1.544, -4.531, -7.942], [-7.887, -4.516, -7.942], [-4.732, -4.542, -7.922], [-3.136, -1.968, -7.869], [-4.713, -8.185, -7.493], [-3.137, -5.41, -7.276], [-6.31, -5.427, -7.277], [-6.391, -7.222, -7.869], [-3.06, -7.196, -7.871], [-7.842, -2.715, -7.283], [-4.742, -2.741, -7.252], [-7.882, -8.198, -7.258], [-1.537, -2.742, -7.243], [-7.87, -8.183, -5.358], [-6.292, -5.44, -5.366], [-4.728, -2.728, -5.356], [-4.716, -8.177, -5.418], [-3.142, -5.435, -5.364], [-1.558, -2.73, -5.351], [0.009, -0.002, -5.369], [-1.571, -4.543, -4.808], [-7.86, -4.537, -4.813], [-7.866, -9.991, -4.809], [-6.279, -7.271, -4.857], [-4.718, -4.543, -4.816], [-3.145, -1.809, -4.849], [-3.155, -7.269, -4.86], [-1.573, -4.54, -2.846], [-7.864, -4.54, -2.846], [-7.864, -9.988, -2.846], [-6.291, -7.264, -2.846], [-4.718, -4.54, -2.846], [-3.145, -1.816, -2.846], [-3.145, -7.264, -2.846], [-7.864, -8.172, -2.178], [-6.291, -5.448, -2.178], [-4.718, -2.724, -2.178], [-4.718, -8.172, -2.178], [-3.145, -5.448, -2.178], [-1.573, -2.724, -2.178], [0.0, 0.0, -2.178], [-7.864, -8.172, -0.286], [-6.291, -5.448, -0.286], [-4.718, -2.724, -0.286], [-4.718, -8.172, -0.286], [-3.145, -5.448, -0.286], [-1.573, -2.724, -0.286], [0.0, 0.0, -0.286], [-1.573, -4.54, 0.286], [-7.864, -4.54, 0.286], [-7.864, -9.988, 0.286], [-6.291, -7.264, 0.286], [-4.718, -4.54, 0.286], [-3.145, -1.816, 0.286], [-3.145, -7.264, 0.286], [-1.573, -4.54, 2.252], [-7.864, -4.54, 2.252], [-7.864, -9.988, 2.252], [-6.291, -7.264, 2.252], [-4.718, -4.54, 2.252], [-3.145, -1.816, 2.252], [-3.145, -7.264, 2.252], [-7.864, -8.172, 2.919], [-6.291, -5.448, 2.919], [-4.718, -2.724, 2.919], [-4.718, -8.172, 2.919], [-3.145, -5.448, 2.919], [-1.573, -2.724, 2.919], [0.0, 0.0, 2.919], [-7.866, -8.165, 4.827], [-6.294, -5.458, 4.802], [-4.717, -2.72, 4.804], [-4.717, -8.17, 4.808], [-3.14, -5.437, 4.809], [-1.579, -2.728, 4.816], [0.01, -0.008, 4.809], [-1.586, -4.528, 5.393], [-7.864, -4.552, 5.402], [-7.857, -10.0, 5.361], [-6.272, -7.261, 5.383], [-4.732, -4.54, 5.382], [-3.15, -1.811, 5.42], [-3.139, -7.261, 5.378], [-3.135, -7.23, 7.308], [-4.763, -4.552, 7.312], [-7.842, -9.927, 7.312], [-6.321, -7.312, 7.354], [-7.866, -4.572, 7.354], [-3.144, -1.81, 7.383], [-1.528, -4.54, 7.388], [-7.859, -8.181, 7.949], [-7.836, -2.721, 7.943], [-3.182, -5.41, 7.984], [-4.742, -2.752, 8.044], [-4.676, -8.137, 8.054], [-6.299, -5.5, 8.068], [-1.581, -2.702, 8.073], [-9.37, -10.832, 9.749], [-3.265, -5.314, 9.823], [-4.736, -2.83, 9.888], [-4.494, -8.057, 9.903], [-6.317, -5.614, 9.934], [-1.607, -2.68, 9.967], [-2.904, -7.096, 10.474], [-7.824, -4.492, 10.468], [-3.244, -1.717, 10.467], [-1.828, -4.386, 10.589], [-4.874, -4.602, 10.637], [-7.81, -10.179, 10.903], [-5.82, -7.223, 11.0], [-1.475, -5.906, 11.76], [-6.096, -9.126, 11.918], [-6.83, -3.712, 12.136], [-4.917, -6.114, 12.717], [-2.965, -5.628, 13.181], [-1.715, -2.259, 13.137], [-7.376, -7.741, 14.106], [-2.437, -7.708, 14.167], [-4.987, -3.391, 14.317], [-2.367, -4.706, 14.917], [-4.968, -9.209, 15.111], [-7.485, -4.91, 15.1], [-4.889, -6.267, 16.031], [-8.155, -9.885, 16.26], [-1.074, -0.575, 17.249], [-4.038, -3.075, 17.282], [-8.237, -7.026, 17.172], [-5.546, -8.36, 18.052], [-2.859, -5.716, 18.11], [-6.448, -4.806, 18.08], [-8.122, -10.005, 19.195], [-1.896, -2.657, 19.431], [-4.311, -4.282, 20.333], [-7.213, -6.832, 20.065], [-3.536, -7.905, 20.161], [-7.274, -4.071, 21.077], [-6.138, -9.166, 21.455], [-1.768, -5.622, 21.168]]}, "structure_relaxed_in_r2scan": {"lattice_angstrom": [[-7.864, -2.724, 0.0], [-1.573, -8.172, 0.0], [-0.896, 2.167, 38.63]], "species": ["Sn", "Hf", "N", "Sn", "Sn", "Sn", "N", "Hf", "Hf", "Hf", "Hf", "N", "N", "N", "N", "N", "N", "Hf", "Al", "Al", "Al", "Al", "Al", "Al", "N", "N", "N", "N", "N", "N", "N", "Al", "Ga", "Ga", "Ga", "Ga", "Ga", "N", "N", "N", "Ga", "Ga", "N", "N", "N", "N", "Al", "Al", "Al", "Al", "Al", "Al", "Al", "N", "N", "N", "N", "N", "N", "N", "Ga", "Ga", "Ga", "Ga", "Ga", "Ga", "Ga", "N", "N", "N", "N", "N", "N", "N", "Al", "Al", "Al", "Al", "Al", "Al", "Al", "N", "N", "N", "N", "N", "N", "N", "Ga", "Ga", "Ga", "Ga", "Ga", "Ga", "Ga", "N", "N", "N", "N", "N", "N", "N", "Al", "Al", "Al", "Al", "Al", "Al", "Al", "N", "N", "N", "N", "N", "N", "N", "Ga", "Ga", "Ga", "Ga", "Ga", "Ga", "Ga", "N", "N", "N", "N", "N", "N", "N", "Al", "Al", "Al", "Al", "Al", "Al", "N", "N", "N", "N", "N", "N", "N", "Hf", "Hf", "Hf", "Hf", "N", "Sn", "Sn", "Sn", "Sn", "Hf", "Hf", "Hf", "Sn", "Hf", "Sn", "Sn", "Sn", "Hf", "Hf", "Hf", "Sn", "Hf", "Sn", "Sn", "Sn", "Hf", "Hf", "Hf"], "cartesian_positions_angstrom": [[-1.359, -4.678, -16.119], [-4.174, -8.38, -15.915], [-3.172, -2.153, -15.453], [-7.834, -4.558, -15.595], [-6.97, -9.251, -15.353], [-4.963, -5.169, -15.514], [-3.459, -7.495, -14.341], [-1.696, -6.534, -13.417], [-3.159, -3.353, -13.574], [-7.927, -6.441, -13.294], [-6.296, -3.681, -13.169], [-8.026, -8.194, -12.419], [-1.605, -2.844, -12.43], [-9.309, -10.861, -12.293], [-6.375, -5.532, -12.285], [-3.189, -5.468, -12.424], [-4.652, -2.83, -12.404], [-4.696, -6.637, -13.021], [-7.887, -8.207, -10.556], [-1.56, -8.173, -10.459], [-1.575, -2.728, -10.556], [-4.712, -2.711, -10.534], [-3.139, -5.411, -10.507], [-6.317, -5.454, -10.402], [-3.126, -7.235, -9.883], [-6.314, -7.284, -9.891], [-7.845, -9.991, -9.894], [-1.571, -4.535, -9.915], [-7.889, -4.541, -9.888], [-4.724, -4.534, -9.904], [-3.136, -1.813, -9.929], [-4.704, -8.159, -10.291], [-7.852, -9.985, -7.95], [-1.57, -4.538, -7.963], [-7.879, -4.538, -7.936], [-4.716, -4.534, -7.945], [-3.14, -1.836, -7.94], [-4.716, -8.176, -7.295], [-3.144, -5.435, -7.273], [-6.294, -5.446, -7.284], [-6.314, -7.27, -7.912], [-3.128, -7.246, -7.907], [-7.854, -2.723, -7.274], [-4.714, -2.722, -7.274], [-7.876, -8.176, -7.266], [-1.575, -2.73, -7.271], [-7.87, -8.173, -5.376], [-6.29, -5.447, -5.384], [-4.717, -2.724, -5.38], [-4.716, -8.172, -5.386], [-3.145, -5.444, -5.379], [-1.574, -2.725, -5.378], [0.005, -0.0, -5.379], [-1.575, -4.538, -4.804], [-7.863, -4.541, -4.81], [-7.861, -9.988, -4.806], [-6.29, -7.266, -4.815], [-4.719, -4.54, -4.808], [-3.146, -1.813, -4.811], [-3.144, -7.264, -4.813], [-1.573, -4.54, -2.846], [-7.864, -4.54, -2.846], [-7.864, -9.988, -2.846], [-6.291, -7.264, -2.846], [-4.718, -4.54, -2.846], [-3.145, -1.816, -2.846], [-3.145, -7.264, -2.846], [-7.864, -8.172, -2.178], [-6.291, -5.448, -2.178], [-4.718, -2.724, -2.178], [-4.718, -8.172, -2.178], [-3.145, -5.448, -2.178], [-1.573, -2.724, -2.178], [0.0, 0.0, -2.178], [-7.864, -8.172, -0.286], [-6.291, -5.448, -0.286], [-4.718, -2.724, -0.286], [-4.718, -8.172, -0.286], [-3.145, -5.448, -0.286], [-1.573, -2.724, -0.286], [0.0, 0.0, -0.286], [-1.573, -4.54, 0.286], [-7.864, -4.54, 0.286], [-7.864, -9.988, 0.286], [-6.291, -7.264, 0.286], [-4.718, -4.54, 0.286], [-3.145, -1.816, 0.286], [-3.145, -7.264, 0.286], [-1.573, -4.54, 2.252], [-7.864, -4.54, 2.252], [-7.864, -9.988, 2.252], [-6.291, -7.264, 2.252], [-4.718, -4.54, 2.252], [-3.145, -1.816, 2.252], [-3.145, -7.264, 2.252], [-7.864, -8.172, 2.919], [-6.291, -5.448, 2.919], [-4.718, -2.724, 2.919], [-4.718, -8.172, 2.919], [-3.145, -5.448, 2.919], [-1.573, -2.724, 2.919], [0.0, 0.0, 2.919], [-7.865, -8.164, 4.834], [-6.296, -5.456, 4.806], [-4.72, -2.719, 4.807], [-4.718, -8.171, 4.812], [-3.141, -5.438, 4.815], [-1.583, -2.728, 4.82], [0.01, -0.008, 4.812], [-1.585, -4.527, 5.386], [-7.868, -4.551, 5.395], [-7.857, -10.0, 5.36], [-6.271, -7.258, 5.376], [-4.733, -4.536, 5.377], [-3.154, -1.811, 5.419], [-3.137, -7.264, 5.371], [-3.128, -7.236, 7.31], [-4.771, -4.544, 7.318], [-7.838, -9.931, 7.325], [-6.318, -7.307, 7.359], [-7.87, -4.574, 7.353], [-3.156, -1.81, 7.393], [-1.528, -4.538, 7.39], [-7.857, -8.179, 7.937], [-7.83, -2.728, 7.941], [-3.181, -5.412, 7.943], [-4.743, -2.749, 8.06], [-4.676, -8.138, 8.04], [-6.307, -5.496, 8.053], [-1.587, -2.7, 8.06], [-9.367, -10.853, 9.762], [-3.271, -5.322, 9.788], [-4.75, -2.844, 9.93], [-4.488, -8.047, 9.897], [-6.327, -5.591, 9.936], [-1.62, -2.691, 9.96], [-2.906, -7.095, 10.419], [-7.855, -4.506, 10.469], [-3.251, -1.706, 10.481], [-1.841, -4.399, 10.555], [-4.856, -4.617, 10.593], [-7.826, -10.197, 10.933], [-5.813, -7.191, 10.974], [-1.512, -5.932, 11.724], [-6.151, -9.04, 11.87], [-7.017, -3.726, 12.209], [-4.954, -5.963, 12.667], [-2.995, -5.521, 13.129], [-1.933, -2.261, 13.17], [-7.51, -7.622, 13.987], [-2.576, -7.67, 14.116], [-5.127, -3.314, 14.346], [-2.492, -4.672, 14.9], [-5.118, -9.068, 15.049], [-7.696, -4.863, 15.114], [-5.022, -6.148, 15.96], [-8.286, -9.735, 16.233], [-1.227, -0.438, 17.214], [-4.16, -2.952, 17.238], [-8.41, -6.884, 17.238], [-5.722, -8.223, 18.007], [-2.961, -5.62, 18.074], [-6.562, -4.694, 18.08], [-8.226, -9.872, 19.162], [-2.061, -2.631, 19.498], [-4.437, -4.286, 20.361], [-7.322, -6.742, 20.18], [-3.698, -7.834, 20.107], [-7.42, -3.925, 20.906], [-6.189, -9.146, 21.461], [-1.903, -5.658, 21.234]]}}], "notes_on_the_results": {"known_limit": "This design's search didn't favour stoichiometric faces. ", "notes": ["in cells 1 and 4 one or more of the contact's atoms have at least four N neighbours, as in their nitride, which the mixed layer's thickness can miss; the barrier is that of this reacted interface", "in cells 1, 2, 3 and 4 the two interfaces together hold much more N than the semiconductor's formula gives, as the search could add and remove atoms; a real contact with less N to draw on could have another barrier", "the chemical potentials given are in the middle of the range that the two crystals allow; the search could add or remove atoms at those, as if from a reservoir, and the interface energy includes what that gained; had the two crystals been their only source, with pure elements left over, the same cells would give about 0.8 J/m², or less if those elements reacted in turn", "in 1 of its 4 cells the two crystals have mixed, so the interface isn't abrupt: the barrier there is that of the mixed layer found, and not of the contact's own crystal and face, and the interface energy includes the heat of that reaction, as far as this thin cell and short search let it go"]}, "run_times": ["structure search with the learned potential PET-MAD, 7 runs (171 to 192 atoms): 535 to 962 s each on 16 vCPUs (AMD EPYC, Intel Xeon).", "r²SCAN relaxation in our DFT code, 4 runs (171 to 192 atoms): 367 to 845 s each on 16 vCPUs (AMD EPYC).", "r²SCAN single point in our DFT code (172 atoms): 2,169 s on 16 vCPUs (Intel Xeon).", "r²SCAN single point in our DFT code, 3 runs (171 to 192 atoms): 199 to 428 s each on 16 vCPUs (AMD EPYC, Intel Xeon)."]}